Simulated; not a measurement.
{"formula": "Ni4Pd5", "space_group": "I4/mmm", "property": "Bader charges", "method": {"name": "r²SCAN, with Bader's analysis of the density", "program": "our DFT code", "known_error": "In our tests on over 100 crystals, our DFT code's and VASP's mean charges of an element differed by 0.01 e in the median, and by about 0.3 e at most, in perchlorates, where our DFT code's match a calculation with all the electrons."}, "notes": ["A Bader charge is not an oxidation state: in a salt it's usually smaller, and in an alloy it also counts how the atoms share the space.", "Our own script averages the atoms' charges, and gives any maximum of the density on a bond between two like atoms of a non-metal or metalloid to those atoms.", "Electrons between the atoms, as in an electride, count as an atom's unless the density has a maximum there.", "The remaining notes are on the crystal's structure and ground state.", "r²SCAN can give a metal moments that are too large, or that the real one lacks, and can choose the wrong order."], "structure": {"cell": {"a": 7.889, "c": 3.839}, "sites": [["Ni", "8i", 0.3448, 0, 0], ["Pd", "2a", 0, 0, 0], ["Pd", "8h", 0.329, 0.329, 0]], "relaxed_in": "r²SCAN", "starting_structure": "a calculated one from the Alexandria database"}, "values": {"mean_charges_e": {"Ni": 0.24, "Pd": -0.19}, "mean_basin_volumes_Å3": {"Ni": 11.2, "Pd": 15.0}}, "ground_state": {"method": "r²SCAN", "program": "our DFT code", "energy_above_hull_meV_per_atom": 38, "magnetic_order": "ferromagnetic"}, "notes_on_the_results": {"notes": ["The remaining notes are on the crystal's structure and ground state.", "Another structure of this formula, one from Alexandria in space group Immm, lies 8 meV per atom below the crystal."]}, "run_times": {"this_property": ["Our DFT code, r²SCAN single point with Bader charges (9 atoms, 1,029 k-points, spin-polarised): 4.3 min on 16 vCPUs (Intel Xeon)."]}}